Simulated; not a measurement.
{"material": "Fm-3m Au(111) on P4/mmm NbRu(101)", "family": "joints between two conductors", "design": {"substrate": "NbRu", "film": "Au", "fit": 1}, "method": "One abrupt interface between two stoichiometric slabs in vacuum, at 0 K, with the film strained to the substrate. Indices are on the axes of each space group's standard setting. Each crystal was relaxed beforehand in r²SCAN+rVV10 in VASP. The learned potential PET-MAD ranked its faces and endings, and with D3 chose the arrangement, and but for magnetic metals and some other magnets set the film's thinning and inner displacements and each slab's far face, which DFT holds as they are. r²SCAN+rVV10 in our DFT code (PAW, 480 eV, dipole correction) relaxed up to 6 Å on each side of the interface, and the same atoms of each slab alone, for up to three pairs of endings. The values are those of the pair with the highest work of separation less the cost of its two cuts, which is the potential's less what the bare slabs gain in DFT.", "check_against_measurements": {"summary": "The works were compared with published values for 30 pairs. The 6 pairs of solid elements, whose values rest on estimated surface energies, were 0.27 J/m² off (root mean square), but the 24 of a metal on a carbide, nitride or boride, mostly measured as liquid drops and then raised by 28% (the median by which the solid metals' calculated surface energies exceed their liquids' measured surface tensions), were 1.3 J/m² too high on average, and their differences hardly beat predicting none (1.15 against 1.26 J/m²). The work functions of 41 faces, nearly all of elements, were 0.31 eV off, and 0.11 eV too low on average. Works between other compounds, and the distance, are unchecked. About a fifth of the library was added after this comparison: most of its magnets, ordered alloys and semimetals, every crystal of over 24 atoms, and those with Pr, Nd or a noble gas.", "properties": {"work of separation": {"bar": "missed, with an error in a change of 1.18 J/m², against a bar of 0.45 and 1.44 for predicting no change", "least_change_taken_as_resolved": "1.45 J/m²"}, "contact potential": {"bar": "missed, with an error in a change of 0.41 eV, against a bar of 0.30 and 0.82 for predicting no change", "least_change_taken_as_resolved": "0.45 eV"}}}, "warnings": ["Nothing tests how far the two crystals would react in time, or whether this interface could be grown. Other faces, endings or oxygen contents can give very different values."], "substrate": {"formula": "NbRu", "space_group": "P4/mmm", "lattice_lengths_A": [3.039, 3.039, 3.399], "face": "(101)", "cells_in_the_ending": 1, "outer_planes_before_relaxing": "NbRu, NbRu at 2.3 Å", "on_the_relaxed_bare_face": "each element's outermost atom lies at a depth of 0.0 Å for Nb and 0.3 Å for Ru", "bare_work_function_eV": 4.49}, "film": {"formula": "Au", "space_group": "Fm-3m", "lattice_lengths_A": [4.112, 4.112, 4.112], "face": "(111)", "cells_in_the_ending": 1, "outer_planes_before_relaxing": "Au, Au at 2.4 Å", "note": "The lattice lengths are the unstrained crystal's, and the bare levels the strained film's.", "bare_work_function_eV": 5.36}, "fit": "10 cells of Au(111) on 5 of NbRu(101), with [21-3] along [12-1], in 69.3 Å² and 110 atoms; the film is strained by −0.9% and −4.6% in the plane and +3.6% along its normal", "values": {"work_of_separation_J_per_m2": 3.31, "shortest_distance_across_A": 2.71, "contact_potential_eV": 0.86}, "standard_errors": {}, "definitions": {"work_of_separation_J_per_m2": "The energy to part the interface into two relaxed slabs, with the film still strained.", "shortest_distance_across_A": "The shortest distance between an atom of the substrate and one of the film.", "contact_potential_eV": "The film's work function less the substrate's, on the bare faces that join."}, "search": ["the learned potential PET-MAD, with D3's dispersion, relaxed 32 placings, and has a work of separation of 3.43 J/m² for this one", "NbRu ends, before relaxing and in one cell of its face, in NbRu, NbRu at 2.3 Å"], "other_endings": [], "bonding": "shortest distance across 2.71 Å (Au–Nb, the film's atom first); contacts within 1.17 times their covalent radii and 0.7 Å of both atoms' shortest: Au–Nb 21.7 per nm² at 2.71–3.17 Å, Au–Ru 14.4 per nm² at 2.72–3.15 Å", "structure": {"cell_A": [[-6.077, 4.559, 0.0], [-3.039, -9.118, 0.0], [0.0, 0.0, 38.4]], "symbols": "Nb Ru Nb Ru Nb Ru Nb Ru Nb Ru Nb Ru Nb Ru Nb Ru Nb Ru Nb Ru Nb Ru Nb Ru Nb Ru Nb Ru Nb Ru Nb Ru Nb Ru Nb Ru Nb Ru Nb Ru Nb Ru Nb Ru Nb Ru Nb Ru Nb Ru Nb Ru Nb Ru Nb Ru Nb Ru Nb Ru Au Au Au Au Au Au Au Au Au Au Au Au Au Au Au Au Au Au Au Au Au Au Au Au Au Au Au Au Au Au Au Au Au Au Au Au Au Au Au Au Au Au Au Au Au Au Au Au Au Au", "substrate_atoms": 60, "positions_from_the_learned_potential_A": [[-6.08, -1.45, 7.33], [-4.55, -3.73, 7.56], [-6.08, -3.74, 9.63], [-4.56, -1.45, 9.54], [-6.08, -1.52, 11.88], [-4.56, -3.8, 11.88], [-5.98, -4.1, 14.16], [-4.57, -1.52, 13.99], [-6.0, -2.11, 16.22], [-4.48, -4.45, 16.57], [-5.86, -4.31, 18.82], [-4.5, -2.09, 18.25], [-6.08, 3.11, 7.33], [-4.55, 0.83, 7.56], [-6.08, 0.82, 9.63], [-4.56, 3.11, 9.54], [-6.08, 3.04, 11.88], [-4.56, 0.76, 11.88], [-6.26, 0.62, 14.19], [-4.53, 2.64, 14.26], [-6.09, 2.58, 16.42], [-4.52, 0.32, 16.4], [-6.07, 0.23, 18.73], [-4.57, 2.5, 18.57], [-3.04, -1.45, 7.33], [-1.51, -3.73, 7.56], [-3.04, -3.74, 9.63], [-1.52, -1.45, 9.54], [-3.04, -1.52, 11.88], [-1.52, -3.8, 11.88], [-3.2, -4.01, 14.18], [-1.49, -1.56, 14.0], [-3.0, -2.04, 16.23], [-1.47, -4.4, 16.54], [-2.85, -4.3, 18.83], [-1.55, -1.88, 18.37], [-6.08, -6.01, 7.33], [-1.51, 0.83, 7.56], [-3.04, 0.82, 9.63], [-4.56, -6.01, 9.54], [-6.08, -6.08, 11.88], [-1.52, 0.76, 11.88], [-3.0, 0.56, 14.13], [-4.49, -6.52, 14.27], [-6.04, -6.55, 16.49], [-1.47, 0.33, 16.4], [-3.13, 0.22, 18.76], [-4.47, -6.68, 18.48], [-3.04, -6.01, 7.33], [-7.59, -3.73, 7.56], [-3.04, -8.3, 9.63], [-7.6, -1.45, 9.54], [-3.04, -6.08, 11.88], [-7.6, -3.8, 11.88], [-8.81, -4.06, 14.16], [-7.59, -1.62, 14.01], [-2.89, -6.59, 16.43], [-7.53, -4.39, 16.62], [-3.06, -8.86, 18.77], [-7.46, -2.15, 18.53], [-5.46, -0.48, 31.07], [-4.95, 1.04, 28.54], [-3.84, -0.17, 26.08], [-5.45, -0.46, 23.54], [-4.84, 1.01, 21.1], [-2.72, -1.4, 31.07], [-2.21, 0.13, 28.54], [-1.1, -1.09, 26.08], [-2.72, -1.39, 23.57], [-1.97, 0.06, 21.19], [-4.85, -3.22, 31.07], [-4.34, -1.7, 28.54], [-3.23, -2.91, 26.08], [-4.87, -3.17, 23.66], [-4.29, -1.63, 20.93], [-6.98, -5.04, 31.07], [-6.47, -3.52, 28.54], [-5.36, -4.73, 26.08], [-6.95, -5.05, 23.62], [-6.59, -3.39, 21.24], [-6.06, 2.25, 31.07], [-5.56, 3.77, 28.54], [-4.45, 2.56, 26.08], [-6.06, 2.25, 23.59], [-5.42, 3.69, 21.16], [-2.11, -4.13, 31.07], [-1.61, -2.61, 28.54], [-6.57, 0.74, 26.08], [-2.12, -4.1, 23.57], [-1.58, -2.68, 20.99], [-4.24, -5.96, 31.07], [-3.73, -4.43, 28.54], [-2.62, -5.64, 26.08], [-4.25, -5.96, 23.61], [-3.95, -4.33, 21.28], [-3.33, 1.34, 31.07], [-5.86, -6.26, 28.54], [-4.75, -7.47, 26.08], [-3.31, 1.34, 23.57], [-5.83, -6.31, 20.93], [-7.58, -2.31, 31.07], [-7.08, -0.79, 28.54], [-5.96, -2.0, 26.08], [-7.61, -2.27, 23.64], [-7.12, -0.75, 21.09], [-0.59, 0.43, 31.07], [-3.13, -7.17, 28.54], [-8.09, -3.82, 26.08], [-3.59, -8.69, 23.62], [-3.14, -7.05, 20.98]], "relaxed_positions_A": [[-6.08, -1.45, 7.33], [-4.55, -3.73, 7.56], [-6.08, -3.74, 9.63], [-4.56, -1.45, 9.54], [-6.08, -1.52, 11.88], [-4.56, -3.8, 11.88], [-5.99, -4.16, 14.15], [-4.57, -1.55, 13.97], [-5.99, -2.18, 16.22], [-4.47, -4.49, 16.55], [-5.82, -4.33, 18.83], [-4.51, -2.11, 18.28], [-6.08, 3.11, 7.33], [-4.55, 0.83, 7.56], [-6.08, 0.82, 9.63], [-4.56, 3.11, 9.54], [-6.08, 3.04, 11.88], [-4.56, 0.76, 11.88], [-6.26, 0.57, 14.19], [-4.53, 2.59, 14.28], [-6.12, 2.54, 16.46], [-4.54, 0.29, 16.39], [-6.12, 0.2, 18.75], [-4.61, 2.53, 18.61], [-3.04, -1.45, 7.33], [-1.51, -3.73, 7.56], [-3.04, -3.74, 9.63], [-1.52, -1.45, 9.54], [-3.04, -1.52, 11.88], [-1.52, -3.8, 11.88], [-3.24, -4.07, 14.17], [-1.49, -1.63, 14.03], [-3.02, -2.1, 16.23], [-1.47, -4.43, 16.52], [-2.82, -4.35, 18.84], [-1.59, -1.84, 18.39], [-6.08, -6.01, 7.33], [-1.51, 0.83, 7.56], [-3.04, 0.82, 9.63], [-4.56, -6.01, 9.54], [-6.08, -6.08, 11.88], [-1.52, 0.76, 11.88], [-2.98, 0.52, 14.15], [-4.49, -6.56, 14.29], [-6.05, -6.58, 16.5], [-1.49, 0.3, 16.4], [-3.19, 0.21, 18.74], [-4.48, -6.73, 18.53], [-3.04, -6.01, 7.33], [-7.59, -3.73, 7.56], [-3.04, -8.3, 9.63], [-7.6, -1.45, 9.54], [-3.04, -6.08, 11.88], [-7.6, -3.8, 11.88], [-8.8, -4.1, 14.18], [-7.59, -1.67, 14.02], [-2.9, -6.65, 16.44], [-7.54, -4.44, 16.62], [-3.04, -8.9, 18.79], [-7.45, -2.21, 18.55], [-5.49, -0.6, 31.1], [-4.99, 0.92, 28.57], [-3.88, -0.29, 26.1], [-5.45, -0.52, 23.55], [-4.82, 1.0, 21.1], [-2.76, -1.51, 31.1], [-2.25, 0.01, 28.57], [-1.14, -1.2, 26.1], [-2.73, -1.45, 23.57], [-2.01, 0.07, 21.21], [-4.89, -3.33, 31.1], [-4.38, -1.81, 28.57], [-3.27, -3.02, 26.1], [-4.88, -3.23, 23.7], [-4.27, -1.67, 20.96], [-7.01, -5.16, 31.1], [-6.51, -3.63, 28.57], [-5.4, -4.85, 26.1], [-6.95, -5.12, 23.65], [-6.54, -3.43, 21.3], [-6.1, 2.14, 31.1], [-5.6, 3.66, 28.57], [-4.48, 2.45, 26.1], [-6.07, 2.19, 23.63], [-5.45, 3.68, 21.22], [-2.15, -4.25, 31.1], [-1.65, -2.72, 28.57], [-6.61, 0.62, 26.1], [-2.12, -4.16, 23.61], [-1.57, -2.69, 20.98], [-4.28, -6.07, 31.1], [-3.77, -4.55, 28.57], [-2.66, -5.76, 26.1], [-4.25, -6.03, 23.64], [-3.88, -4.38, 21.33], [-3.37, 1.23, 31.1], [-5.9, -6.37, 28.57], [-4.79, -7.58, 26.1], [-3.32, 1.28, 23.6], [-5.82, -6.28, 20.96], [-7.62, -2.42, 31.1], [-7.12, -0.9, 28.57], [-6.0, -2.11, 26.1], [-7.62, -2.32, 23.68], [-7.1, -0.79, 21.13], [-0.63, 0.31, 31.1], [-3.16, -7.28, 28.57], [-8.13, -3.93, 26.1], [-3.6, -8.75, 23.64], [-3.11, -7.12, 21.0]], "largest_force_eV_per_A": 0.068}, "run_times": ["structure search with the learned potential PET-MAD and D3 (110 atoms): 139 s on 16 vCPUs (AMD EPYC).", "r²SCAN+rVV10 relaxation of a slab in our DFT code, 3 runs (50 to 110 atoms): 48 to 281 s each on 16 vCPUs (Intel Xeon).", "r²SCAN+rVV10 single point of a slab in our DFT code (110 atoms): 242 s on 60 vCPUs (Intel Xeon).", "r²SCAN+rVV10 single point of a slab in our DFT code, 2 runs (50 to 60 atoms): 113 to 164 s each on 16 vCPUs (Intel Xeon)."]}